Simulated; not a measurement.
{"formula": "Na2Mn2(C2O4)(SO3)2·2H2O", "space_group": "C2/c", "property": "electric field gradients and quadrupole couplings", "method": {"name": "r²SCAN+U+rVV10 (U = 1.7 eV on Mn)", "program": "dft", "known_error": "In our tests on 74 crystals, none a known magnet or with a U, 83 quadrupole couplings lay typically 10% from the measured ones, but small ones can be far off, and in four salts with nearly degenerate d orbitals Fe's Mössbauer splittings were mostly 1.6 to 3 times too large."}, "notes": ["The gradients are for atoms at rest. Vzz is the tensor's principal value of largest size. A coupling is the size of eQVzz/h, for the isotope's tabulated quadrupole moment Q (Stone, IAEA, INDC(NDS)-0833, 2021). A site's number counts its element's sites in the structure's order.", "The gradients are those of the magnetic state, whose order, uneven filling of the orbitals or slight distortion can give a site a gradient or an asymmetry that the structure's symmetry forbids. Where it makes a site's atoms differ, the largest is given. An NQR line leaves out the hyperfine field of that order, which would split it.", "Our tests had no ²H. Where water or a CH₃, NH₃ or NH₄ group turns, a measured coupling is an average, and can be far smaller.", "The remaining notes are on the crystal's structure and ground state.", "In our tests on oxides of divalent Mn or Ni, the gap in r²SCAN with a U was mostly too narrow, by up to 1.8 eV.", "r²SCAN+U+rVV10 can choose the wrong magnetic order, or give one to a crystal that really has none."], "caution": "Some of these results are doubtful; see the notes after them.", "structure": {"cell": {"a": 17.078, "b": 6.262, "c": 11.387, "beta": 114.94}, "sites": [["Na", "8f", 0.0882, 0.178, 0.0984], ["Mn", "8f", 0.1852, 0.3951, 0.8632], ["H", "8f", 0.0758, 0.2384, 0.528], ["H", "8f", 0.0943, 0.163, 0.4132], ["C", "8f", 0.0007, 0.3653, 0.8186], ["S", "8f", 0.2417, 0.1295, 0.3588], ["O", "8f", 0.0574, 0.1339, 0.4579], ["O", "8f", 0.0714, 0.3622, 0.676], ["O", "8f", 0.0732, 0.3647, 0.9131], ["O", "8f", 0.159, 0.2588, 0.3328], ["O", "8f", 0.227, 0.9482, 0.7237], ["O", "8f", 0.2309, 0.074, 0.9286]], "relaxed_in": "r²SCAN+U+rVV10 (U = 1.7 eV on Mn)", "starting_structure": "a measured one from the Crystallography Open Database"}, "values": {"sites": {"Na": {"Vzz_1e21_V_per_m2": -0.99, "asymmetry": 0.82, "Vzz_axis": "at 36° to its shortest bond (to O)", "isotope": "23Na", "quadrupole_coupling_size_MHz": 2.49, "highest_NQR_line_MHz": 1.38}, "Mn": {"Vzz_1e21_V_per_m2": 2.17, "asymmetry": 0.36, "isotope": "55Mn", "quadrupole_coupling_size_MHz": 17.3, "highest_NQR_line_MHz": 5.08}, "H1": {"Vzz_1e21_V_per_m2": 3.7, "asymmetry": 0.11, "isotope": "2H", "quadrupole_coupling_size_MHz": 0.256, "highest_NQR_line_MHz": 0.199}, "H2": {"Vzz_1e21_V_per_m2": 3.51, "asymmetry": 0.12, "isotope": "2H", "quadrupole_coupling_size_MHz": 0.243, "highest_NQR_line_MHz": 0.189}, "C": {"Vzz_1e21_V_per_m2": 3.73, "asymmetry": 0.28}, "S": {"Vzz_1e21_V_per_m2": -21.3, "asymmetry": 0.07, "isotope": "33S", "quadrupole_coupling_size_MHz": 35.7, "highest_NQR_line_MHz": 17.9}, "O1": {"Vzz_1e21_V_per_m2": -13.3, "asymmetry": 0.84, "isotope": "17O", "quadrupole_coupling_size_MHz": 8.23, "highest_NQR_line_MHz": 2.23}, "O2": {"Vzz_1e21_V_per_m2": -11.8, "asymmetry": 0.58, "isotope": "17O", "quadrupole_coupling_size_MHz": 7.31, "highest_NQR_line_MHz": 2.08}, "O3": {"Vzz_1e21_V_per_m2": -11.9, "asymmetry": 0.55, "isotope": "17O", "quadrupole_coupling_size_MHz": 7.39, "highest_NQR_line_MHz": 2.11}, "O4": {"Vzz_1e21_V_per_m2": 12.3, "asymmetry": 0.18, "isotope": "17O", "quadrupole_coupling_size_MHz": 7.61, "highest_NQR_line_MHz": 2.27}, "O5": {"Vzz_1e21_V_per_m2": 12.6, "asymmetry": 0.12, "isotope": "17O", "quadrupole_coupling_size_MHz": 7.8, "highest_NQR_line_MHz": 2.33}, "O6": {"Vzz_1e21_V_per_m2": 12.4, "asymmetry": 0.29, "isotope": "17O", "quadrupole_coupling_size_MHz": 7.68, "highest_NQR_line_MHz": 2.27}}}, "ground_state": {"method": "r²SCAN+U+rVV10", "program": "dft", "energy_above_hull_meV_per_atom": 94, "magnetic_order": "antiferromagnetic"}, "notes_on_the_results": {"notes": ["Where the asymmetry is near 1, Vzz's sign and axis say little."]}, "run_times": {"this_property": ["r²SCAN+U+rVV10 single point with electric field gradients (96 atoms, 36 k-points, spin-polarised): 3.1 min on 16 vCPUs (AMD EPYC)."]}}